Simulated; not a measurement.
{"formula": "K2PdC2", "space_group": "P-3m1", "property": "refractive index and optical absorption", "method": {"name": "r²SCAN by independent particles, moved to HSE06's gap, without excitons, local fields, phonons or spin–orbit coupling", "program": "dft", "known_error": "In our tests on 54 crystals with direct gaps over 1.2 eV, it missed the refractive index measured below the gap by 3% on average, while Abbe numbers were about a quarter too high, and absorption near the edge was often only half the measured."}, "notes": ["The onsets share the error of HSE06's gap. In our tests on nine compounds of Pd, Pt or Ir without moments, none an oxide, fluoride or chloride, HSE06 missed the measured gap by 0.3 eV on average, either way.", "The remaining notes are on the crystal's structure and ground state.", "In an intermetallic compound, boride, carbide or silicide of a transition metal, the gap in r²SCAN can be too wide as well as too narrow."], "caution": "Some of these results are doubtful; see the notes after them.", "structure": {"cell": {"a": 5.113, "c": 5.26}, "sites": [["K", "2d", "1/3", "2/3", 0.2826], ["Pd", "1a", 0, 0, 0], ["C", "2c", 0, 0, 0.38]], "relaxed_in": "r²SCAN", "starting_structure": "a calculated one from the Materials Project"}, "values": {"refractive_index_at_long_wavelengths": 2.2, "electronic_permittivity": 4.84, "refractive_index_at_589_nm": 2.62, "refractive_index_at_589_nm_by_polarisation": {"across c": 2.07, "along c": 3.47}, "birefringence_at_long_wavelengths": 0.749, "birefringence_at_589_nm": 1.394, "abbe_number": null, "onset_of_direct_absorption_at_1_per_μm_eV": 2.3, "onset_above_band_gap_eV": 0.03, "onset_of_direct_absorption_at_10_per_μm_eV": 2.41, "direct_absorption_at_589_nm_per_μm": 0, "efficiency_of_an_ideal_solar_cell_0.5_μm_thick_by_direct_absorption_percent": 16.2}, "measured": ["The measured optical gap is 2.55 eV, at the absorption edge's inflection point, at an unstated temperature, by diffuse reflectance, on a powder, taken here to be of the form with space group P-3m1 (Billetter, thesis, 2010).", "A measured optical gap includes the effect of vibrations, which usually narrow it, by as much as 1 eV in the widest gaps. The exciton's binding lowers it too, and only some calculations include that. It can lie above a calculated one where the gap is indirect or forbidden, or where it is read from a Tauc plot, which depends on the kind of transition that is assumed."], "ground_state": {"method": "r²SCAN", "program": "dft", "energy_above_hull_meV_per_atom": 0, "magnetic_order": "none"}, "notes_on_the_results": {"notes": ["Every transition is moved up by 0.69 eV, which makes the least direct gap 2.30 eV, as in HSE06. The band gap in HSE06 is 2.27 eV, and without phonons nothing is absorbed between the two.", "The transition across r²SCAN's least direct gap, at L, is allowed: its Kane energy 2|p|²/m is 2.36 eV, as a mean over polarisations (0.04 across c and 7.0 along c). That is summed over the 2 transitions within about 0.03 eV of the lowest.", "Some polarisation reaches 1 per μm at 2.30 eV, and at 3.01 eV all of them do, a spread of 0.71 eV. By axis, it is first reached at 3.01 eV across c and 2.30 eV along c.", "Up to 9 eV, the mean ε₂, smoothed, has peaks of 4.9 at 2.7 eV, 8.3 at 3.8 eV, 2.3 at 6.3 eV and 2.5 at 8.3 eV.", "The mean index rises by 0.5026 from 656 to 486 nm, for an Abbe number of 3.2, which doesn't count, since the crystal absorbs at or near those wavelengths.", "Sunlight (AM1.5G) offers 9.4 mA/cm² above the band gap of 2.27 eV, of which a film 500 nm thick on a mirror, with no reflection at its front, absorbs 8.9. With only the radiative loss of a perfect absorber with that gap, a film's efficiency would be 16.2%.", "Spin–orbit coupling, which is left out, narrows the band gap by 0.08 eV, and may move the onsets by as much."]}, "run_times": {"this_property": ["HSE06 single point with band energies (5 atoms, 5×5×5 k-mesh, bands at 7 k-points): 9 s on 16 vCPUs (AMD EPYC).", "r²SCAN single point with independent-particle optics, 2 runs (5 atoms, 144 k-points): 4 s (1 k-point for the optics, 15 empty bands) and 49 s (28 empty bands) on 4 vCPUs (AMD EPYC).", "Together these used 5.9 vCPU-minutes."]}}